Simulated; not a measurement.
{"material": "amorphous C₅₀H₅₀ at 1.738 g/cm³", "nominal_atomic_percent": {"C": 50.0, "H": 50.0}, "how_its_cells_were_made": "Learned potentials (NEPs) cooled 6 melts of about 152 atoms (starting temperature 3800 to 4000 K) at 8.3 to 140 K/ps, at the stated density. Of several coolings of each, the amorphous one of lowest energy was annealed by the learned potential PET-MAD. The amorphous ones were 6 from NEP89. VASP, in r²SCAN+rVV10 without spin, then relaxed each glass's atoms at 0 K. Springs hindered gas molecules from forming while it was hot. The density is an input. So fast a quench leaves far more dangling bonds than a real film has, and the composition may really crystallise or unmix.", "remarks": ["Some of these results are doubtful; see the notes after them."], "cell": "Number 2 of 6. One cell's values scatter about the glass's.", "atoms_in_the_cell": {"C": 76, "H": 76}, "structure": {"method": "A learned potential's quench, last relaxed in r²SCAN+rVV10 by our DFT code.", "cubic_cell_side_angstrom": 9.814, "positions_angstrom": {"C": [[3.65, 0.59, 4.88], [6.34, 8.14, 2.54], [0.7, 1.67, 3.4], [5.54, 3.42, 2.98], [5.69, 5.24, 4.85], [1.97, 9.5, 9.52], [6.06, 7.52, 1.15], [3.01, 3.69, 6.81], [8.04, 2.07, 5.11], [2.52, 1.62, 7.99], [2.62, 5.46, 0.72], [2.67, 9.25, 4.77], [6.38, 4.23, 3.96], [1.52, 6.84, 2.7], [7.7, 4.86, 3.67], [7.76, 6.28, 3.29], [0.16, 5.36, 1.28], [2.15, 4.15, 4.61], [8.15, 8.63, 9.62], [0.25, 6.25, 2.28], [3.26, 6.2, 9.33], [8.25, 1.88, 7.57], [7.15, 1.74, 3.91], [8.87, 6.86, 2.8], [8.76, 3.26, 5.2], [1.45, 9.38, 5.69], [6.58, 5.66, 6.01], [8.13, 1.06, 1.52], [9.08, 2.86, 0.25], [2.11, 3.36, 5.89], [8.8, 4.33, 4.24], [6.18, 9.52, 2.79], [9.33, 3.75, 8.91], [3.73, 7.65, 9.41], [1.53, 1.23, 2.23], [0.25, 8.64, 5.14], [0.9, 4.3, 9.1], [0.65, 9.48, 9.25], [8.47, 1.69, 0.21], [9.27, 3.69, 6.43], [7.22, 0.07, 6.29], [5.75, 6.05, 1.37], [6.79, 7.37, 3.6], [4.1, 3.59, 3.1], [7.83, 1.36, 6.32], [6.88, 6.84, 8.59], [3.58, 4.13, 4.21], [3.41, 7.93, 4.93], [1.22, 4.97, 0.41], [3.88, 8.05, 7.96], [8.05, 1.12, 8.76], [3.96, 4.72, 6.5], [4.87, 8.27, 0.52], [5.55, 2.29, 0.65], [0.28, 6.71, 7.33], [6.88, 9.31, 5.04], [7.21, 9.09, 7.44], [9.5, 8.57, 9.8], [4.92, 2.51, 7.98], [6.79, 7.12, 6.11], [3.78, 8.92, 1.39], [2.68, 8.45, 0.43], [2.71, 6.15, 2.08], [7.67, 9.62, 8.67], [6.11, 2.78, 4.22], [3.39, 2.84, 7.98], [6.94, 7.7, 7.35], [6.8, 7.91, 4.93], [4.39, 4.73, 5.24], [7.56, 2.12, 2.45], [8.97, 3.09, 7.61], [2.82, 0.84, 9.21], [7.29, 7.46, 0.14], [6.7, 0.31, 3.92], [6.36, 2.92, 1.8], [5.63, 3.11, 9.18]], "H": [[0.1, 6.22, 8.28], [5.32, 9.07, 9.72], [9.69, 1.0, 3.61], [7.56, 5.18, 5.94], [4.29, 0.5, 5.76], [6.84, 3.79, 1.34], [1.48, 7.92, 2.53], [2.52, 6.21, 8.53], [2.58, 1.45, 2.4], [4.32, 0.58, 4.02], [2.71, 1.03, 7.1], [3.17, 1.56, 4.91], [5.89, 6.4, 8.66], [0.44, 7.58, 5.0], [2.9, 8.06, 7.49], [1.6, 6.76, 3.78], [3.81, 7.56, 3.99], [4.36, 9.01, 7.79], [6.68, 5.51, 1.48], [1.16, 0.61, 5.8], [2.97, 5.38, 2.78], [8.98, 0.55, 1.95], [5.38, 2.9, 7.07], [9.42, 3.23, 1.2], [4.06, 5.58, 8.94], [1.47, 1.92, 7.97], [5.5, 6.12, 4.22], [3.21, 3.39, 8.91], [3.87, 0.18, 1.48], [1.16, 6.26, 6.86], [3.22, 4.55, 0.83], [5.08, 1.43, 7.95], [9.77, 9.05, 4.18], [0.47, 7.76, 7.52], [5.21, 4.1, 9.37], [1.46, 2.51, 5.99], [2.27, 9.29, 3.76], [5.9, 1.29, 0.41], [1.21, 1.72, 1.31], [5.16, 5.87, 2.26], [6.19, 5.27, 6.94], [6.68, 3.28, 8.95], [1.45, 0.16, 2.05], [0.26, 2.64, 3.21], [3.7, 8.54, 2.4], [3.44, 3.19, 2.33], [1.28, 1.74, 4.3], [9.23, 6.61, 6.69], [7.96, 6.74, 0.61], [1.5, 3.76, 3.83], [7.55, 5.99, 8.41], [4.51, 2.18, 0.95], [8.61, 4.59, 9.0], [4.27, 8.05, 5.59], [1.86, 5.19, 4.81], [1.97, 7.77, 0.84], [0.02, 4.61, 6.44], [0.06, 7.73, 0.55], [8.89, 7.94, 2.78], [9.22, 8.73, 5.81], [2.76, 1.52, 0.25], [4.53, 5.16, 7.29], [3.87, 0.53, 9.18], [1.59, 4.17, 8.29], [7.44, 0.26, 1.31], [3.56, 6.8, 2.09], [9.68, 4.96, 4.28], [8.33, 2.86, 2.57], [8.96, 5.07, 1.02], [5.43, 2.55, 5.04], [2.79, 7.14, 5.36], [4.47, 7.31, 7.42], [5.23, 5.62, 0.54], [5.78, 0.32, 2.01], [0.28, 0.46, 8.62], [1.68, 9.03, 6.69]]}}, "density": {"method": "It's an input.", "g_per_cm3": 1.74}, "pressure": {"method": "The static pressure at that density, in r²SCAN+rVV10 by our DFT code.", "known_error": "It was within 1.5 GPa of VASP's in 19 films. It depends on the quench, and isn't a prediction of a deposited film's stress.", "gpa": 8.6}, "thermal_conductivity": {"method": "Calculated by the harmonic theory of Allen and Feldman, in r²SCAN+rVV10 without spin, by our plane-wave PAW DFT code. That relaxed the cell's atoms again at its volume, to 0.003 eV/Å, and found its force constants by perturbation theory, at 500 eV and the k-point (¼, ¼, ¼). They were interpolated to 4×4×4 wavevectors, with the long-ranged forces of the Born charges. A mode's diffusivity sums its couplings to the others by the heat flux, and we gave that sum's delta function a Gaussian's standard deviation of 2.5 meV, which is four spacings of the lower half of the modes. The modes have Bose–Einstein statistics, and the structure is frozen at every temperature. Anharmonicity, the long free paths of sound waves, any electrons' heat and a film's interfaces are left out.", "known_error": "It failed its check, and can read far too low. For 17 films of silicon nitride, silicon and carbon at room temperature, it gave a median 0.7 of the measured value, and 0.4 to 1.0 for eight in ten. It told them apart no better than one constant does. Hydrogenated silicon came out at a third of the measured value, and a bulk diamond-like carbon at under a tenth. Three carbon films read 0.8 to 1.5 at room temperature, and 0.4 to 0.9 at 100 K.", "at_300_k_w_per_m_k": 0.993, "along_x_y_and_z_at_300_k_w_per_m_k": [0.807, 0.976, 1.2], "by_temperature_w_per_m_k": {"100 K": 0.382, "150 K": 0.586, "200 K": 0.751, "250 K": 0.885, "300 K": 0.993, "400 K": 1.16, "500 K": 1.27, "600 K": 1.34}}, "dielectric_response": {"method": "Perturbation theory in r²SCAN+rVV10 by our DFT code, on a shifted 2×2×2 mesh, with the ions' part from the harmonic modes at Γ. One soft mode can dominate that part in a cell.", "known_error": "These weren't checked against measurements, and defect levels in a quenched cell's gap can inflate them. In 16 cells the electronic constant was a median 7% above that of a method in VASP, and the static one 11%.", "electronic_dielectric_constant": 4.47, "static_dielectric_constant": 4.64, "mean_born_charges_e": {"C": -0.02, "H": 0.02}}, "notes_on_the_results": {"remarks": ["The cells together hold free molecules, which a real film might lose: 1 C2H6, 1 CH4."]}, "run_times": ["r²SCAN+rVV10 relaxation, perturbation theory with a field and Allen–Feldman sums in our DFT code (152 atoms): 718 s on 16 vCPUs (AMD EPYC)."]}